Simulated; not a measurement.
{"series": "A free film of TiO2, 6 layers of cations thick, with 4 in each, at its crystal's own lattice, doped with 1 × (2 In for Ti and 1 O vacancy) in the cell", "what_changes": "the phase and its face", "about": "These values are gathered from the members' own records, and the series may have further members that aren't given here. A pair of members is compared in the methods that have both. The methods disagree on it if two put it in opposite orders, each by more than any stated margin, and it's otherwise too close to tell if one is within that margin. Signs are counted likewise. A percentage is null where the mean size is within the margin. Agreement between methods doesn't show that they're right.", "quantities": [{"quantity": "the segregation energy from the middle to the top layer, in eV for each atom of the first-named dopant", "methods_and_checks": ["Single points, in VASP unless another code is named, on r²SCAN+rVV10 structures that the learned potential PET-MAD searched, at 0 K with static nuclei. One-shot HSE06 is HSE06's energy and levels on r²SCAN+rVV10's orbitals, without self-consistency. Each member is in the lowest form that was found to keep its phase and its dopants' depth, and their sites in those needn't be alike. r²SCAN+rVV10's segregation energies, against 4 estimated from annealed surfaces (Y in ZrO2 and Al2O3, Ca in MgO and Mg in Al2O3): 143% off on average (our mark is 50%), and 3 are too large in size; 4 of 4 have the right sign. This missed our marks. Their trends across dopants, and the solution energies, are unchecked. A search with twice the effort, from another seed, found a lower form, by over 0.05 eV a cell, in 3 of 35 of the dopants' depths that keep their phase. The largest gain was 1.05 eV a cell, or 70% of their mean solution energy."], "members": [{"member": "anatase (I4₁/amd), (101)", "r²SCAN+rVV10": -0.276, "r²SCAN": -0.219, "PBEsol": -0.218, "LDA": -0.289, "one-shot HSE06": -0.168}, {"member": "rutile (P4₂/mnm), (110)", "r²SCAN+rVV10": -0.515, "r²SCAN": -0.417, "PBEsol": -0.413, "LDA": -0.494, "one-shot HSE06": -0.346}], "agreement": {"margin": 0.03, "all methods": {"on_each_member's_sign": {"agree": 2, "disagree": 0}, "on_each_pair's_order": {"agree": 1, "disagree": 0}}, "r²SCAN against r²SCAN+rVV10": {"on_each_member's_sign": {"agree": 2, "disagree": 0}, "on_each_pair's_order": {"agree": 1, "disagree": 0}, "mean_difference": 0.0775, "mean_absolute_difference_as_percent_of_the_mean_size": 19.6, "mean_absolute_difference_in_changes_between_members_as_percent_of_their_mean_size": 17.2}, "PBEsol against r²SCAN+rVV10": {"on_each_member's_sign": {"agree": 2, "disagree": 0}, "on_each_pair's_order": {"agree": 1, "disagree": 0}, "mean_difference": 0.08, "mean_absolute_difference_as_percent_of_the_mean_size": 20.2, "mean_absolute_difference_in_changes_between_members_as_percent_of_their_mean_size": 18.4}, "LDA against r²SCAN+rVV10": {"on_each_member's_sign": {"agree": 2, "disagree": 0}, "on_each_pair's_order": {"agree": 1, "disagree": 0}, "mean_difference": 0.004, "mean_absolute_difference_as_percent_of_the_mean_size": 4.3, "mean_absolute_difference_in_changes_between_members_as_percent_of_their_mean_size": 14.2}, "one-shot HSE06 against r²SCAN+rVV10": {"on_each_member's_sign": {"agree": 2, "disagree": 0}, "on_each_pair's_order": {"agree": 1, "disagree": 0}, "mean_difference": 0.139, "mean_absolute_difference_as_percent_of_the_mean_size": 35.0, "mean_absolute_difference_in_changes_between_members_as_percent_of_their_mean_size": 25.5}}}, {"quantity": "the segregation energy from the middle to the second layer, in eV for each atom of the first-named dopant", "methods_and_checks": ["Single points, in VASP unless another code is named, on r²SCAN+rVV10 structures that the learned potential PET-MAD searched, at 0 K with static nuclei. One-shot HSE06 is HSE06's energy and levels on r²SCAN+rVV10's orbitals, without self-consistency. Each member is in the lowest form that was found to keep its phase and its dopants' depth, and their sites in those needn't be alike. r²SCAN+rVV10's segregation energies, against 4 estimated from annealed surfaces (Y in ZrO2 and Al2O3, Ca in MgO and Mg in Al2O3): 143% off on average (our mark is 50%), and 3 are too large in size; 4 of 4 have the right sign. This missed our marks. Their trends across dopants, and the solution energies, are unchecked. A search with twice the effort, from another seed, found a lower form, by over 0.05 eV a cell, in 3 of 35 of the dopants' depths that keep their phase. The largest gain was 1.05 eV a cell, or 70% of their mean solution energy."], "members": [{"member": "anatase (I4₁/amd), (101)", "r²SCAN+rVV10": -0.02, "r²SCAN": -0.03, "PBEsol": -0.018, "LDA": 0.007, "one-shot HSE06": -0.044}, {"member": "rutile (P4₂/mnm), (110)", "r²SCAN+rVV10": -0.161, "r²SCAN": -0.131, "PBEsol": -0.129, "LDA": -0.202, "one-shot HSE06": -0.162}], "agreement": {"margin": 0.03, "all methods": {"on_each_member's_sign": {"agree": 1, "disagree": 0, "too_close_to_tell": 1}, "on_each_pair's_order": {"agree": 1, "disagree": 0}}, "r²SCAN against r²SCAN+rVV10": {"on_each_member's_sign": {"agree": 1, "disagree": 0, "too_close_to_tell": 1}, "on_each_pair's_order": {"agree": 1, "disagree": 0}, "mean_difference": 0.01, "mean_absolute_difference_as_percent_of_the_mean_size": 22.1, "mean_absolute_difference_in_changes_between_members_as_percent_of_their_mean_size": 28.4}, "PBEsol against r²SCAN+rVV10": {"on_each_member's_sign": {"agree": 1, "disagree": 0, "too_close_to_tell": 1}, "on_each_pair's_order": {"agree": 1, "disagree": 0}, "mean_difference": 0.017, "mean_absolute_difference_as_percent_of_the_mean_size": 18.8, "mean_absolute_difference_in_changes_between_members_as_percent_of_their_mean_size": 21.3}, "LDA against r²SCAN+rVV10": {"on_each_member's_sign": {"agree": 1, "disagree": 0, "too_close_to_tell": 1}, "on_each_pair's_order": {"agree": 1, "disagree": 0}, "mean_difference": -0.007, "mean_absolute_difference_as_percent_of_the_mean_size": 37.6, "mean_absolute_difference_in_changes_between_members_as_percent_of_their_mean_size": 48.2}, "one-shot HSE06 against r²SCAN+rVV10": {"on_each_member's_sign": {"agree": 1, "disagree": 0, "too_close_to_tell": 1}, "on_each_pair's_order": {"agree": 1, "disagree": 0}, "mean_difference": -0.0125, "mean_absolute_difference_as_percent_of_the_mean_size": 13.8, "mean_absolute_difference_in_changes_between_members_as_percent_of_their_mean_size": 16.3}}}, {"quantity": "the segregation energy from the second to the top layer, in eV for each atom of the first-named dopant", "methods_and_checks": ["Single points, in VASP unless another code is named, on r²SCAN+rVV10 structures that the learned potential PET-MAD searched, at 0 K with static nuclei. One-shot HSE06 is HSE06's energy and levels on r²SCAN+rVV10's orbitals, without self-consistency. Each member is in the lowest form that was found to keep its phase and its dopants' depth, and their sites in those needn't be alike. r²SCAN+rVV10's segregation energies, against 4 estimated from annealed surfaces (Y in ZrO2 and Al2O3, Ca in MgO and Mg in Al2O3): 143% off on average (our mark is 50%), and 3 are too large in size; 4 of 4 have the right sign. This missed our marks. Their trends across dopants, and the solution energies, are unchecked. A search with twice the effort, from another seed, found a lower form, by over 0.05 eV a cell, in 3 of 35 of the dopants' depths that keep their phase. The largest gain was 1.05 eV a cell, or 70% of their mean solution energy."], "members": [{"member": "anatase (I4₁/amd), (101)", "r²SCAN+rVV10": -0.256, "r²SCAN": -0.189, "PBEsol": -0.2, "LDA": -0.296, "one-shot HSE06": -0.125}, {"member": "rutile (P4₂/mnm), (110)", "r²SCAN+rVV10": -0.354, "r²SCAN": -0.286, "PBEsol": -0.285, "LDA": -0.291, "one-shot HSE06": -0.184}], "agreement": {"margin": 0.03, "all methods": {"on_each_member's_sign": {"agree": 2, "disagree": 0}, "on_each_pair's_order": {"agree": 0, "disagree": 0, "too_close_to_tell": 1}}, "r²SCAN against r²SCAN+rVV10": {"on_each_member's_sign": {"agree": 2, "disagree": 0}, "on_each_pair's_order": {"agree": 1, "disagree": 0}, "mean_difference": 0.0675, "mean_absolute_difference_as_percent_of_the_mean_size": 22.1, "mean_absolute_difference_in_changes_between_members_as_percent_of_their_mean_size": 1.0}, "PBEsol against r²SCAN+rVV10": {"on_each_member's_sign": {"agree": 2, "disagree": 0}, "on_each_pair's_order": {"agree": 1, "disagree": 0}, "mean_difference": 0.0625, "mean_absolute_difference_as_percent_of_the_mean_size": 20.5, "mean_absolute_difference_in_changes_between_members_as_percent_of_their_mean_size": 13.3}, "LDA against r²SCAN+rVV10": {"on_each_member's_sign": {"agree": 2, "disagree": 0}, "on_each_pair's_order": {"agree": 0, "disagree": 0, "too_close_to_tell": 1}, "mean_difference": 0.0115, "mean_absolute_difference_as_percent_of_the_mean_size": 16.9, "mean_absolute_difference_in_changes_between_members_as_percent_of_their_mean_size": 105.1}, "one-shot HSE06 against r²SCAN+rVV10": {"on_each_member's_sign": {"agree": 2, "disagree": 0}, "on_each_pair's_order": {"agree": 1, "disagree": 0}, "mean_difference": 0.15, "mean_absolute_difference_as_percent_of_the_mean_size": 49.3, "mean_absolute_difference_in_changes_between_members_as_percent_of_their_mean_size": 39.8}}}, {"quantity": "the solution energy in the middle, against the dopants' and the host's own compounds, in eV for each atom of the first-named dopant", "methods_and_checks": ["Single points, in VASP unless another code is named, on r²SCAN+rVV10 structures that the learned potential PET-MAD searched, at 0 K with static nuclei. One-shot HSE06 is HSE06's energy and levels on r²SCAN+rVV10's orbitals, without self-consistency. Each member is in the lowest form that was found to keep its phase and its dopants' depth, and their sites in those needn't be alike. r²SCAN+rVV10's segregation energies, against 4 estimated from annealed surfaces (Y in ZrO2 and Al2O3, Ca in MgO and Mg in Al2O3): 143% off on average (our mark is 50%), and 3 are too large in size; 4 of 4 have the right sign. This missed our marks. Their trends across dopants, and the solution energies, are unchecked. A search with twice the effort, from another seed, found a lower form, by over 0.05 eV a cell, in 3 of 35 of the dopants' depths that keep their phase. The largest gain was 1.05 eV a cell, or 70% of their mean solution energy."], "members": [{"member": "anatase (I4₁/amd), (101)", "r²SCAN+rVV10": 1.449, "r²SCAN": 1.402, "PBEsol": 1.38, "LDA": 1.429, "one-shot HSE06": 1.356}, {"member": "rutile (P4₂/mnm), (110)", "r²SCAN+rVV10": 1.401, "r²SCAN": 1.31, "PBEsol": 1.259, "LDA": 1.328, "one-shot HSE06": 1.217}], "agreement": {"margin": 0.03, "all methods": {"on_each_member's_sign": {"agree": 2, "disagree": 0}, "on_each_pair's_order": {"agree": 1, "disagree": 0}}, "r²SCAN against r²SCAN+rVV10": {"on_each_member's_sign": {"agree": 2, "disagree": 0}, "on_each_pair's_order": {"agree": 1, "disagree": 0}, "mean_difference": -0.069, "mean_absolute_difference_as_percent_of_the_mean_size": 4.8, "mean_absolute_difference_in_changes_between_members_as_percent_of_their_mean_size": 91.7}, "PBEsol against r²SCAN+rVV10": {"on_each_member's_sign": {"agree": 2, "disagree": 0}, "on_each_pair's_order": {"agree": 1, "disagree": 0}, "mean_difference": -0.106, "mean_absolute_difference_as_percent_of_the_mean_size": 7.4, "mean_absolute_difference_in_changes_between_members_as_percent_of_their_mean_size": 152.1}, "LDA against r²SCAN+rVV10": {"on_each_member's_sign": {"agree": 2, "disagree": 0}, "on_each_pair's_order": {"agree": 1, "disagree": 0}, "mean_difference": -0.0465, "mean_absolute_difference_as_percent_of_the_mean_size": 3.3, "mean_absolute_difference_in_changes_between_members_as_percent_of_their_mean_size": 110.4}, "one-shot HSE06 against r²SCAN+rVV10": {"on_each_member's_sign": {"agree": 2, "disagree": 0}, "on_each_pair's_order": {"agree": 1, "disagree": 0}, "mean_difference": -0.138, "mean_absolute_difference_as_percent_of_the_mean_size": 9.7, "mean_absolute_difference_in_changes_between_members_as_percent_of_their_mean_size": 189.6}}}, {"quantity": "the solution energy in the top layer, against the dopants' and the host's own compounds, in eV for each atom of the first-named dopant", "methods_and_checks": ["Single points, in VASP unless another code is named, on r²SCAN+rVV10 structures that the learned potential PET-MAD searched, at 0 K with static nuclei. One-shot HSE06 is HSE06's energy and levels on r²SCAN+rVV10's orbitals, without self-consistency. Each member is in the lowest form that was found to keep its phase and its dopants' depth, and their sites in those needn't be alike. r²SCAN+rVV10's segregation energies, against 4 estimated from annealed surfaces (Y in ZrO2 and Al2O3, Ca in MgO and Mg in Al2O3): 143% off on average (our mark is 50%), and 3 are too large in size; 4 of 4 have the right sign. This missed our marks. Their trends across dopants, and the solution energies, are unchecked. A search with twice the effort, from another seed, found a lower form, by over 0.05 eV a cell, in 3 of 35 of the dopants' depths that keep their phase. The largest gain was 1.05 eV a cell, or 70% of their mean solution energy."], "members": [{"member": "anatase (I4₁/amd), (101)", "r²SCAN+rVV10": 1.173, "r²SCAN": 1.183, "PBEsol": 1.162, "LDA": 1.14, "one-shot HSE06": 1.188}, {"member": "rutile (P4₂/mnm), (110)", "r²SCAN+rVV10": 0.885, "r²SCAN": 0.892, "PBEsol": 0.845, "LDA": 0.834, "one-shot HSE06": 0.871}], "agreement": {"margin": 0.03, "all methods": {"on_each_member's_sign": {"agree": 2, "disagree": 0}, "on_each_pair's_order": {"agree": 1, "disagree": 0}}, "r²SCAN against r²SCAN+rVV10": {"on_each_member's_sign": {"agree": 2, "disagree": 0}, "on_each_pair's_order": {"agree": 1, "disagree": 0}, "mean_difference": 0.0085, "mean_absolute_difference_as_percent_of_the_mean_size": 0.8, "mean_absolute_difference_in_changes_between_members_as_percent_of_their_mean_size": 1.0}, "PBEsol against r²SCAN+rVV10": {"on_each_member's_sign": {"agree": 2, "disagree": 0}, "on_each_pair's_order": {"agree": 1, "disagree": 0}, "mean_difference": -0.0255, "mean_absolute_difference_as_percent_of_the_mean_size": 2.5, "mean_absolute_difference_in_changes_between_members_as_percent_of_their_mean_size": 10.1}, "LDA against r²SCAN+rVV10": {"on_each_member's_sign": {"agree": 2, "disagree": 0}, "on_each_pair's_order": {"agree": 1, "disagree": 0}, "mean_difference": -0.042, "mean_absolute_difference_as_percent_of_the_mean_size": 4.1, "mean_absolute_difference_in_changes_between_members_as_percent_of_their_mean_size": 6.2}, "one-shot HSE06 against r²SCAN+rVV10": {"on_each_member's_sign": {"agree": 2, "disagree": 0}, "on_each_pair's_order": {"agree": 1, "disagree": 0}, "mean_difference": 0.0005, "mean_absolute_difference_as_percent_of_the_mean_size": 1.4, "mean_absolute_difference_in_changes_between_members_as_percent_of_their_mean_size": 10.1}}}, {"quantity": "the change in the top's vacuum level over the bottom's, with the dopants in the top layer, in eV", "methods_and_checks": ["Single points, in VASP unless another code is named, on r²SCAN+rVV10 structures that the learned potential PET-MAD searched, at 0 K with static nuclei. One-shot HSE06 is HSE06's energy and levels on r²SCAN+rVV10's orbitals, without self-consistency. Each member is in the lowest form that was found to keep its phase and its dopants' depth, and their sites in those needn't be alike. It hasn't been checked against measurements. A search with twice the effort, from another seed, found a lower form, by over 0.05 eV a cell, in 3 of 35 of the dopants' depths that keep their phase. The largest gain was 1.05 eV a cell, or 70% of their mean solution energy. A doped film often has several nearly tied forms, and which is lowest can change the vacuum's step by 1 eV, or as much as its whole size."], "members": [{"member": "anatase (I4₁/amd), (101)", "r²SCAN+rVV10": -0.59, "r²SCAN": -0.59, "PBEsol": -0.56, "LDA": -0.56}, {"member": "rutile (P4₂/mnm), (110)", "r²SCAN+rVV10": -0.47, "r²SCAN": -0.47, "PBEsol": -0.43, "LDA": -0.42}], "agreement": {"margin": 0.05, "all methods": {"on_each_member's_sign": {"agree": 2, "disagree": 0}, "on_each_pair's_order": {"agree": 1, "disagree": 0}}, "r²SCAN against r²SCAN+rVV10": {"on_each_member's_sign": {"agree": 2, "disagree": 0}, "on_each_pair's_order": {"agree": 1, "disagree": 0}, "mean_difference": 0.0, "mean_absolute_difference_as_percent_of_the_mean_size": 0.0, "mean_absolute_difference_in_changes_between_members_as_percent_of_their_mean_size": 0.0}, "PBEsol against r²SCAN+rVV10": {"on_each_member's_sign": {"agree": 2, "disagree": 0}, "on_each_pair's_order": {"agree": 1, "disagree": 0}, "mean_difference": 0.035, "mean_absolute_difference_as_percent_of_the_mean_size": 6.6, "mean_absolute_difference_in_changes_between_members_as_percent_of_their_mean_size": 8.3}, "LDA against r²SCAN+rVV10": {"on_each_member's_sign": {"agree": 2, "disagree": 0}, "on_each_pair's_order": {"agree": 1, "disagree": 0}, "mean_difference": 0.04, "mean_absolute_difference_as_percent_of_the_mean_size": 7.5, "mean_absolute_difference_in_changes_between_members_as_percent_of_their_mean_size": 16.7}}}]}